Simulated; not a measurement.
{"subject": "Diffusion of one Ti adatom on Zn(0001)", "series": ["Adatoms on Zn(0001), in which the adatom changes", "Ti adatoms on metals' close-packed faces, in which the substrate's metal changes"], "substrate": "The cell has Zn₆₄ and one adatom, in 10.38 × 10.38 Å at 60°, and is 22.8 Å high. It was cut from the hcp crystal (a = 2.594 Å in r²SCAN+rVV10, and r²SCAN+rVV10's c/a of 1.881), with close-packed rows along x, and its lowest 32 atoms are held. The clean slab was relaxed in each semilocal method, also from one random shake, which found nothing lower by over 0.02 eV. No other reconstruction was tried, whatever the real face does.", "method": {"r²SCAN+rVV10": "Plane-wave PAW in the DFT code, with a cutoff of 450 eV (the middle of a smooth one), 3 × 3 k-points centred on Γ, Gaussian smearing of 0.15 eV extrapolated to zero, and a dipole correction. Spin is collinear, with a free moment. Each site and saddle is converged to 0.03 eV/Å on DFT's own forces, and each saddle's DFT curvature along its path is negative or nearly zero, unless a doubt says otherwise. Forces had an SCF tolerance of 1e-6 eV an atom, which is looser than the default. Each energy had the default, and the program's search for lower electronic states.", "PBEsol": "Converged in the same way at its own lattice constant (+0.1%), with a cutoff of 420 eV. Its points began at r²SCAN+rVV10's, and it had no search of its own for other sites or paths.", "RPBE": "Converged in the same way at its own lattice constant (+3.2%), with a cutoff of 420 eV. Its points began at r²SCAN+rVV10's, and it had no search of its own for other sites or paths.", "search": "The learned potential PET-MAD-S v1.6.0 and then PET-OMAD-S v1.0.0, corrected to this case's 16 r²SCAN+rVV10 points, proposed the structures. From 6 unlike places it found 2 sites and traced 2 paths between sites, and 2 exchanges with one surface atom, of which DFT followed the lowest if it came within about 0.6 eV of the hops. Every energy here is DFT's, but which sites a saddle joins, and the stability of each point in other directions, rest on that corrected potential. An exchange that DFT didn't follow can still end far below the adatom's lowest site.", "left_out": "The energies have no zero-point or thermal part, and no spin–orbit coupling. The cell is neutral, and the surface has no defects but those named."}, "known_errors": ["Against 87 measured barriers on flat faces, mostly of metals, r²SCAN+rVV10's median error is 26% (0.08 eV), more often too high than too low, which misses our mark of 20%. Between cases that share an adatom or a substrate and differ by over 0.1 eV, it has the right order in 169 of 186 pairs, with a mean error of 47% of the mean difference. The measurements have errors too, and those of different laboratories sometimes differ severalfold. On the 67 that all three have, the median errors are 25% in r²SCAN+rVV10, 26% in PBEsol and 19% in RPBE.", "Against 26 measured adsorption energies of metal atoms, nearly all on metals, r²SCAN+rVV10's median error is 26% (0.53 eV; always guessing the measured median gives 15%), and it binds too strongly in 21. That misses our mark of 10%.", "A harder search from other starts, begun on another potential, was made for 24 random cases of this sort. It changed none of 31 barriers by over 0.03 eV, and 2 more had a value in only one of the searches. Rearranged structures are only met by chance, and it met one over 0.1 eV below the usual search's lowest in 1 of those cases. In one its lowest site was 1.6 eV (20%) higher.", "In 15 random cases on flat metals, two more layers with a finer k-mesh and more vacuum changed barriers by a mean of 0.01 eV (2% of their mean size) and at most 0.03 eV, and adsorption energies by a mean of 0.04 eV (1% or less of their mean size) and at most 0.14 eV. In 1 case the larger cell gave no barrier. In one more the two cells' lowest sites were unlike structures, 2.8 eV apart.", "In 11 random cases on flat metals, a wider cell changed barriers by a mean of 0.01 eV (3% of their mean size) and at most 0.07 eV, and adsorption energies by a mean of 0.04 eV (1% of their mean size) and at most 0.11 eV. In one more the two cells' lowest sites were unlike structures, 1.1 eV apart."], "meanings": "An adsorption energy is from the clean slab and the free atom, and is negative where the atom binds. A barrier for hopping is the highest saddle on the lowest route that was found from the adatom's lowest site to a copy of it, less that site's energy. A structure counts as rearranged, and not as a site, if an atom of the slab has left its place, or if the adatom lies over 2 Å below where it would touch the slab from above (by covalent radii).", "energies_eV": {"barrier for hopping, in the easiest direction": {"r²SCAN+rVV10": 0.249, "PBEsol": 0.645, "RPBE": 0.612}, "adsorption energy": {"r²SCAN+rVV10": -2.357, "PBEsol": -3.277, "RPBE": -2.552}}, "agreement_between_methods": ["The barrier for hopping spans 0.396 eV among these 3 methods, or 79% of their mean size.", "The adsorption energy spans 0.920 eV among these 3 methods, or 34% of their mean size.", "They agree on the sign of each energy that more than one of them gives."], "rates_per_second": {"about": "At 25, 100, 250 and 400 °C, for crossing one copy of that saddle from the site that its barrier counts from, by transition-state theory with no tunnelling or recrossing. Every method takes r²SCAN+rVV10's prefactors, which treat the adatom alone, on a held slab, as a quantum harmonic oscillator. The prefactors haven't been checked against measurements, and an error of 0.1 eV in a barrier changes a rate 49-fold at 25 °C and 5.6-fold at 400 °C.", "hopping, in the easiest direction": {"prefactor": "7.8e12, 7.7e12, 7.6e12, 7.5e12 (from vibrations of 4.1, 4.1 and 6.7 THz at the site, and 2.6 and 5.6 THz across the saddle)", "r²SCAN+rVV10": "4.8e8, 3.3e9, 3.0e10, 1.0e11", "PBEsol": "9.7e1, 1.5e4, 4.6e6, 1.1e8", "RPBE": "3.5e2, 4.1e4, 9.6e6, 2.0e8", "fastest_over_slowest": "4.9e6, 2.2e5, 6.5e3, 9.2e2"}}, "routes_in_r²SCAN+rVV10": {"barrier for hopping, in the easiest direction": "Routes of this height span the whole plane. On the corrected potential one of them has 2 moves, of 1.4 and 1.4 Å, and advances by (-1.3, -2.2) Å."}, "sites_and_saddles_in_r²SCAN+rVV10": {"lowest site": {"nearest_neighbours_A": "1 Zn at 2.42, 1 Zn at 2.85, 5 Zn at 2.86", "height_over_the_clean_slab's_outermost_atom_A": 1.7, "most_displaced_atom_of_the_slab": "Zn, by 0.72 Å", "adatom's_Bader_charge_e": 0.95, "adatom's_Hirshfeld_moment_muB": 1.48, "cell's_moment_muB": 1.28, "change_in_the_work_function_eV": -0.61, "atoms_around_the_adatom_A": "Ti 0.00 0.00 0.00; Zn 0.00 0.01 -2.42; Zn -1.27 -2.21 -1.29; Zn 1.28 -2.21 -1.28; Zn 2.55 0.00 -1.28; Zn -2.55 0.00 -1.29; Zn 1.28 2.21 -1.28; Zn -1.28 2.21 -1.28"}, "saddle of the hop": {"energy_over_the_lowest_site_eV": 0.249, "place": "an fcc hollow (above no atom of the second layer)", "nearest_neighbours_A": "2 Zn at 2.62, 1 Zn at 2.65", "height_over_the_clean_slab's_outermost_atom_A": 1.9, "most_displaced_atom_of_the_slab": "Zn, by 0.29 Å", "adatom's_Bader_charge_e": 0.72, "adatom's_Hirshfeld_moment_muB": 2.5, "cell's_moment_muB": 3.19, "change_in_the_work_function_eV": -0.72, "adatom's_rough_share_of_the_motion_along_the_path": 0.62, "atoms_around_the_adatom_A": "Ti 0.00 0.00 0.00; Zn -1.25 0.84 -2.14; Zn 0.11 -1.52 -2.13; Zn 1.45 0.83 -2.06; Zn -2.45 -1.43 -1.61; Zn 0.10 3.02 -1.67; Zn 2.67 -1.44 -1.67"}}, "clean_surface": {"work_function_eV": {"r²SCAN+rVV10": 3.97, "PBEsol": 3.94, "RPBE": 3.68}, "top_layer's_d_band_centre_from_the_Fermi_level_eV": {"r²SCAN+rVV10": {"Zn": -7.55}}}, "free_atom": {"moment_muB": {"r²SCAN+rVV10": 4.0, "PBEsol": 4.0, "RPBE": 3.7}, "note": "Each is that method's lowest state, while the real atom has 2 unpaired electrons (by ASE's table)."}, "notes_on_the_results": {"doubts": ["The methods give the adatom unlike spins at its lowest site, with 1.5 μB in r²SCAN+rVV10, 0.0 μB in PBEsol and 0.4 μB in RPBE."]}, "run_times": ["r²SCAN+rVV10 relaxation of a bulk metal in the DFT code (2 atoms): 10 s on 8 vCPUs (AMD EPYC).", "r²SCAN+rVV10 relaxation of a clean slab (64 atoms): 138 s on 16 vCPUs (AMD EPYC).", "search for sites and paths on the learned potential PET-MAD-S v1.6.0 (65 atoms): 128 s on 8 vCPUs (AMD EPYC).", "r²SCAN+rVV10 single points that steer the search in the DFT code, 7 runs (65 atoms): 10 to 17 s each on one H100.", "search for sites and paths on the learned potential PET-OMAD-S v1.0.0, corrected to the DFT points so far, 4 runs (65 atoms): 93 to 214 s each on 8 vCPUs (AMD EPYC, Intel Xeon).", "r²SCAN+rVV10 points that settle a minimum, and its search for lower states, in the DFT code, 2 runs (65 atoms): 32 to 46 s each on one H100.", "r²SCAN+rVV10 points that settle a saddle, and its search for lower states, in the DFT code (65 atoms): 39 s on one H100.", "r²SCAN+rVV10 single point of a clean slab, with the search for lower states, in the DFT code (64 atoms): 156 s on 16 vCPUs (AMD EPYC).", "r²SCAN+rVV10 states of a free atom in the DFT code (1 atoms): 146 s on 8 vCPUs (AMD EPYC).", "r²SCAN+rVV10 single points for the adatom's vibrations in the DFT code, 2 runs (65 atoms): 27 s each on one H100.", "PBEsol relaxation of a bulk metal in the DFT code (2 atoms): 8 s on 8 vCPUs (AMD EPYC).", "PBEsol relaxation of a clean slab, 2 runs (64 atoms): 14 to 156 s each on 16 vCPUs (AMD EPYC).", "PBEsol single point of a clean slab, with the search for lower states, in the DFT code (64 atoms): 84 s on 16 vCPUs (AMD EPYC).", "PBEsol states of a free atom in the DFT code (1 atoms): 24 s on 8 vCPUs (AMD EPYC).", "PBEsol points that settle a minimum, and its search for lower states, in the DFT code, 2 runs (65 atoms): 37 to 51 s each on one H100.", "PBEsol points that settle a saddle, and its search for lower states, in the DFT code (65 atoms): 49 s on one H100.", "RPBE relaxation of a bulk metal in the DFT code (2 atoms): 8 s on 8 vCPUs (AMD EPYC).", "RPBE relaxation of a clean slab, 2 runs (64 atoms): 20 to 102 s each on 16 vCPUs (AMD EPYC, Intel Xeon).", "RPBE single point of a clean slab, with the search for lower states, in the DFT code (64 atoms): 134 s on 16 vCPUs (Intel Xeon).", "RPBE states of a free atom in the DFT code (1 atoms): 65 s on 8 vCPUs (AMD EPYC).", "RPBE points that settle a minimum, and its search for lower states, in the DFT code, 2 runs (65 atoms): 54 to 57 s each on one H100.", "RPBE points that settle a saddle, and its search for lower states, in the DFT code (65 atoms): 46 s on one H100."]}